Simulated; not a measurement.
{"formula": "ScTi2Pt2In3", "space_group": "Amm2", "property": "plasma frequency and Fermi velocity", "method": {"name": "r²SCAN", "program": "The DFT code and BoltzTraP2 26.3.1", "known_error": "In our tests on 28 metals, its plasma frequencies missed the measured ones by 13% in the median and were mostly too high, most of all in the magnets Fe and FeSn, at 1.7 and 2.6 times the measured."}, "notes": ["BoltzTraP2 interpolated the bands from 613 irreducible k-points. The sums over the Fermi surface are at 300 K, without spin–orbit coupling. The plasma frequency is Drude's, unscreened. All electrons are taken to have one mean free path λ, which isn't calculated. Correlations that make electrons heavier are left out."], "values": {"plasma_frequency_eV": 3.28, "rms_fermi_velocity_1e5_m_per_s": 4.16, "resistivity_times_mean_free_path_1e-16_ohm_m2": 21.2, "lowest_plasma_frequency_eV": 2.03, "highest_plasma_frequency_eV": 4.88, "resistivity_times_mean_free_path_along_best_axis_1e-16_ohm_m2": 11.0, "resistivity_times_mean_free_path_along_worst_axis_1e-16_ohm_m2": 41.0}, "structure": {"cell": {"a": 3.211, "b": 12.78, "c": 7.333}, "sites": [["Sc", "2a", 0, 0, 0], ["Ti", "4d", 0, 0.2079, 0.3697], ["Pt", "4e", 0.5, 0.1709, 0.0827], ["In", "2b", 0.5, 0, 0.3506], ["In", "4e", 0.5, 0.1187, 0.6985]], "relaxed_in": "r²SCAN", "starting_structure": "a calculated one from the Open Quantum Materials Database"}, "ground_state": {"method": "r²SCAN", "program": "dft", "energy_above_hull_meV_per_atom": 14, "magnetic_order": "none"}, "notes_on_the_results": {"notes": ["The plasma frequency is 4.88 eV along a, 2.09 along b and 2.03 along c, with a root mean square of 3.28. On their own k-mesh, these sums have 0.45 states per eV and atom at the Fermi level.", "The resistivity times λ is 11.0 × 10⁻¹⁶ Ω m² along a, 37.5 along b and 41.0 along c, with a harmonic mean of 21.2."]}, "run_times": {"this_property": ["r²SCAN single point with band energies (8 atoms, 288 k-points, bands at 100 k-points): 27 s on 4 vCPUs (AMD EPYC).", "r²SCAN single point with band energies, 4 runs (8 atoms, 288 k-points): from 15 s (bands at 240 k-points) to 22 s (bands at 613 k-points) on 16 vCPUs (AMD EPYC), summing to 72 s.", "BoltzTraP2, band interpolation and Boltzmann transport, 3 runs (8 atoms, 6 bands): from 4 s (100 irreducible k-points) to 5 s (240 irreducible k-points) on 4 vCPUs (AMD EPYC), summing to 13 s.", "Together these used 22 vCPU-minutes."]}}